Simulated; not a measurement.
{"formula": "InTa(PO4)2", "space_group": "C2/m", "property": "Seebeck coefficient against doping and temperature", "of": {"carriers": "electrons"}, "method": {"name": "Boltzmann equation at a constant relaxation time, on HSE06's bands with spin–orbit coupling, as our own script fitted them to its levels and r²SCAN's", "program": "The DFT code and BoltzTraP2 26.3.1", "known_error": "In our only tests with gaps over 1 eV in r²SCAN, on three oxides and TiCoSb, whose gaps reach 2.2 eV, it fell short of all 14 measured coefficients, typically by a third. Our checks add no k-points between the lines that a note describes, so a value can occasionally be off by several times what they show, above all where many bands cross near an edge, as in a supercell."}, "notes": ["Each mass is that of one parabolic band with as many electrons and the same conductivity or Seebeck coefficient.", "While one sign of carrier conducts, the coefficient depends on how the relaxation time changes with energy, and not on its length. The second set of values has scattering in proportion to the density of states, which in doped crystals missed measurements by more, nearly always falling short, and sometimes had the wrong sign.", "The highest power factor is sought among the dopings of 10¹⁷ to 10²¹ per cm³ that give the coefficient the carriers' own sign, and leave the Fermi level within 0.5 eV of the gap.", "Doping only moves the Fermi level in the static crystal's bands, which is crude at 10²¹ per cm³. Phonon drag and polarons are left out, and whether the crystal can be so doped or so heated isn't calculated.", "The remaining notes are on the crystal's structure and ground state.", "The gap in r²SCAN is typically 20 to 30% too narrow, by our tests."], "caution": "Some of these results are doubtful; see the notes after them.", "structure": {"cell": {"a": 8.621, "b": 5.242, "c": 8.384, "beta": 91.5}, "sites": [["In", "2a", 0, 0, 0], ["Ta", "2c", 0, 0, 0.5], ["P", "4i", 0.3518, 0, 0.7034], ["O", "4i", 0.2127, 0, 0.581], ["O", "4i", 0.3064, 0, 0.8722], ["O", "8j", 0.0491, 0.2633, 0.3411]], "relaxed_in": "r²SCAN", "starting_structure": "a calculated one from the Alexandria database"}, "values": {"net_doping_per_cm3": [1e+18, 1e+19, 1e+20, 1e+21], "seebeck_coefficient_microvolt_per_K": {"300 K": [-604, -407, -223, -84], "600 K": [-704, -506, -310, -126], "900 K": [-745, -547, -349, -155]}, "seebeck_coefficient_with_scattering_by_density_of_states_microvolt_per_K": {"300 K": [-521, -325, -144, -56], "600 K": [-636, -439, -247, -95], "900 K": [-695, -497, -301, -120]}, "seebeck_coefficient_by_axis_microvolt_per_K": {"best conducting": {"300 K": [-618, -421, -237, -94], "600 K": [-717, -518, -322, -132], "900 K": [-752, -553, -355, -157]}, "second": {"300 K": [-576, -378, -190, -33], "600 K": [-661, -463, -267, -94], "900 K": [-721, -523, -326, -151]}, "third": {"300 K": [-562, -366, -185, -47], "600 K": [-657, -459, -263, -74], "900 K": [-696, -498, -300, -103]}}, "conductivity_over_relaxation_time_1e18_per_ohm_m_s": {"300 K": [0.017, 0.17, 1.6, 14], "600 K": [0.014, 0.14, 1.4, 12], "900 K": [0.012, 0.12, 1.1, 10]}, "conductivity_over_relaxation_time_by_axis_1e18_per_ohm_m_s": {"best conducting": {"300 K": [0.035, 0.35, 3.5, 34], "600 K": [0.033, 0.33, 3.3, 30], "900 K": [0.028, 0.28, 2.8, 26]}, "second": {"300 K": [0.012, 0.12, 1.1, 5.3], "600 K": [0.0071, 0.071, 0.67, 4.3], "900 K": [0.005, 0.05, 0.48, 3.7]}, "third": {"300 K": [0.0037, 0.036, 0.31, 1.8], "600 K": [0.0021, 0.021, 0.2, 1.3], "900 K": [0.0014, 0.014, 0.14, 0.96]}}, "fermi_level_above_the_conduction_band_bottom_eV": {"300 K": [-0.11, -0.05, 0.02, 0.13], "600 K": [-0.29, -0.17, -0.05, 0.11], "900 K": [-0.5, -0.32, -0.14, 0.07]}, "conductivity_mass_in_electron_masses": {"300 K": [1.7, 1.7, 1.7, 2.1], "600 K": [2.0, 2.0, 2.0, 2.4], "900 K": [2.4, 2.4, 2.5, 2.8]}, "seebeck_mass_in_electron_masses": {"300 K": [2.4, 2.4, 2.5, 2.9], "600 K": [2.6, 2.6, 2.6, 2.4], "900 K": [2.3, 2.3, 2.3, 2.1]}, "highest_power_factor_over_relaxation_time_1e10_W_per_m_K2_s": {"300 K": 11, "600 K": 21, "900 K": 25}, "doping_at_that_power_factor_per_cm3": {"300 K": 5e+20, "600 K": 6e+20, "900 K": 7e+20}, "seebeck_coefficient_at_that_power_factor_microvolt_per_K": {"300 K": -121, "600 K": -171, "900 K": -184}, "gap_of_these_bands_eV": 3.54}, "ground_state": {"method": "r²SCAN", "program": "dft", "energy_above_hull_meV_per_atom": 76, "magnetic_order": "none"}, "notes_on_the_results": {"notes": ["The bands are r²SCAN's, corrected by a fit to HSE06's own levels at 53 k-points. Near the edges the fit misses a point that is left out of it by about 1 meV, on average.", "The bands have a gap of 3.54 eV, against a gap of 2.80 eV in r²SCAN with spin–orbit coupling.", "Within 0.3 eV of their bottom, the conduction bands have minima at the zone-boundary point k = (0, 0, 0.5) (one valley) and at the zone-boundary point k = (1, 0, −0.5) (one valley, 0.08 eV higher). Here k is in the reciprocal axes of the conventional cell. Valleys with a barrier of under 15 meV between them count as one. Where two bands cross, the interpolation can make the crossing look like a valley.", "The sums count the calculated bands' states within 1.2 eV of the band edges, with BoltzTraP2's limit on the Fermi function's argument (fd._FD_XMAX) set to 60. For the second set, our script finds the mean squared velocity at each energy in bins of 0.005 meV, on up to eight randomly shifted k-meshes.", "BoltzTraP2 interpolated the bands from 462 k-points that symmetry leaves distinct, and misses further points near the edges by about 1 meV. The crystal's lattice planes lie up to 8.4 Å apart, so each k-point near a band edge was put on a line of 12 across the zone, at right angles to those planes. As a check, the sums were repeated with lines of half as many, and with a Fourier series that is smoother from one line to the next, each time with other random shifts. That changes the given tables of Seebeck coefficients and conductivities by 1% or less, with a coefficient's size taken as at least 86 μV/K and at most 500.", "The values without an axis are for grains of all orientations side by side. In so low a symmetry the axes are the conductivity's principal ones, which are found anew at each doping and temperature. It can conduct under 5% as well along the third as it does at best, so the coefficient there is of little use."]}, "run_times": {"this_property": ["r²SCAN+SOC single point with band energies, 4 runs (12 atoms, 48 k-points): from 7 s (bands at 9 k-points) to 33 s (bands at 133 k-points) on 16 vCPUs (Intel Xeon), summing to 86 s.", "Gaussian-process model of a hybrid's correction to the bands, 3 runs: 1 s each on 4 vCPUs, summing to 3 s.", "HSE06+SOC single point with band energies, 2 runs (12 atoms, 24 k-points, light settings): 1.9 min (bands at 23 k-points) and 2.1 min (bands at 19 k-points) on 16 vCPUs (Intel Xeon).", "r²SCAN+SOC single point with band energies, 2 runs (12 atoms, 48 k-points, bands at 148 k-points): 45 to 70 s each on 16 vCPUs (Intel Xeon).", "BoltzTraP2, band interpolation and Boltzmann transport, 3 runs (12 atoms, 4 bands): from 9 s (462 irreducible k-points) to 14 s (234 irreducible k-points) on 4 vCPUs (AMD EPYC), summing to 35 s.", "BoltzTraP2, band interpolation and search for valleys (12 atoms, 4 bands, 172 irreducible k-points): 3 s on 4 vCPUs (AMD EPYC).", "Together these used 2.0 vCPU-hours."]}}